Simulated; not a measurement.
{"formula": "PuPoO4", "space_group": "I4_1/amd", "property": "electric field gradients and quadrupole couplings", "method": {"name": "r²SCAN+U (U = 1 eV on Pu)", "program": "dft", "known_error": "In our tests on 74 crystals, none a known magnet or with a U, 83 quadrupole couplings lay typically 10% from the measured ones, but small ones can be far off, and in four salts with nearly degenerate d orbitals Fe's Mössbauer splittings were mostly 1.6 to 3 times too large."}, "notes": ["The gradients are for atoms at rest. Vzz is the tensor's principal value of largest size. A coupling is the size of eQVzz/h, for the isotope's tabulated quadrupole moment Q (Stone, IAEA, INDC(NDS)-0833, 2021).", "Spin–orbit coupling is left out, which can move the gradients at and beside Pu and Po. In our tests it moved some heavy elements' by next to nothing, and Bi's in Bi₂Se₃ by over half.", "We haven't compared a gradient at Po with measurement, so the known error doesn't cover it.", "The remaining notes are on the crystal's structure and ground state.", "Nearly all the compounds of Po from which the hull is built are copies of like elements' compounds, so a missing competing phase is likelier than usual.", "r²SCAN+U can choose the wrong magnetic order, or give one to a crystal that really has none."], "caution": "Some of these results are doubtful; see the notes after them.", "structure": {"origin_choice": 2, "cell": {"a": 5.429, "c": 10.848}, "sites": [["Pu", "4a", 0, 0.75, 0.125], ["Po", "4b", 0, 0.25, 0.375], ["O", "16f", 0.2494, 0, 0]], "relaxed_in": "r²SCAN+U (U = 1 eV on Pu)", "starting_structure": "a calculated one, made by putting other elements into a structure from the Materials Project or the Crystallography Open Database, with its cell estimated from like compounds, by learned potentials and a fit to DFT's volumes"}, "values": {"sites": {"Pu": {"Vzz_1e21_V_per_m2": null}, "Po": {"Vzz_1e21_V_per_m2": -3.05, "asymmetry": 0.61}, "O": {"Vzz_1e21_V_per_m2": -3.68, "asymmetry": 0.99, "isotope": "17O", "quadrupole_coupling_size_MHz": 2.28, "highest_NQR_line_MHz": 0.603}}}, "ground_state": {"method": "r²SCAN+U", "program": "dft", "energy_above_hull_meV_per_atom": 39, "magnetic_order": "ferromagnetic"}, "notes_on_the_results": {"notes": ["In 10²¹ V/m², Vzz comes out as +7.62 (asymmetry 0.30) at Pu. That isn't given as a value, since the f shell may be partly filled, and this calculation can't be relied on for which of its orbitals are filled.", "By Löwdin's projections, O's p orbital along the axis of Vzz holds 1.72 electrons, and the two across it 1.62 each on average. These counts move charge from anions to cations, so they compare only between sites with like neighbours, and to about 0.03 electron. In our tests an imbalance of under 0.2 electron followed the gradient poorly.", "The gradients are those of the magnetic state, whose order, uneven filling of the orbitals or slight distortion can give a site a gradient or an asymmetry that the structure's symmetry forbids. Where it makes a site's atoms differ, the largest is given. Vzz runs from ±2.24 to 3.68 at O. An NQR line leaves out the hyperfine field of that order, which would split it.", "Where the asymmetry is near 1, Vzz's sign and axis say little.", "The remaining notes are on the crystal's structure and ground state.", "The ground state's moments on plutonium are the spins alone, without the orbital moments that spin–orbit coupling brings. The real moments on plutonium, and their order, may be quite different, or they may vanish.", "An order of the f orbitals shifts atoms by up to 0.04 Å, which is averaged out in the structure that is given.", "The electrons with a U may settle in several states, and this is the lowest that a search found in this cell."]}, "run_times": {"this_property": ["r²SCAN+U single point with electric field gradients (12 atoms, 384 k-points, spin-polarised): 97 s on 16 vCPUs (Intel Xeon).", "r²SCAN+U single point (12 atoms, 384 k-points, spin-polarised): 42 s on 16 vCPUs (AMD EPYC).", "Together these used 37 vCPU-minutes."]}}